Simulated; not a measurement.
{"formula": "ScV2", "space_group": "I4/mmm", "property": "altermagnetism and spin splitting", "method": {"name": "r²SCAN", "program": "dft", "known_error": "Its classing of a given order agreed with a second analysis for all 137 antiferromagnets in our tests, so it is as sure as the calculated order and structure."}, "notes": ["In the calculated order, spins are opposed in all of the V–V pairs at 2.55 Å and in none at 3.28 Å. The real crystal's pattern can be another.", "The remaining notes are on the crystal's structure and ground state.", "r²SCAN can give a metal moments that are too large, or that the real one lacks, and can choose the wrong order.", "r²SCAN's large moments on V made several metals' volumes over 5% too large in our tests."], "structure": {"cell": {"a": 3.277, "c": 9.722}, "sites": [["Sc", "2a", 0, 0, 0], ["V", "4e", 0, 0, 0.3049]], "relaxed_in": "r²SCAN", "starting_structure": "a calculated one from the Alexandria database"}, "values": {"is_altermagnet": false, "largest_spin_moment_within_a_sphere_μB": 1.5}, "ground_state": {"method": "r²SCAN", "program": "dft", "energy_above_hull_meV_per_atom": 104, "magnetic_order": "antiferromagnetic"}, "notes_on_the_results": {"notes": ["It isn't an altermagnet, since an inversion takes one spin's atoms to the other's, which makes the two spins' bands the same at every k-point. None of the orders that were searched is one."]}}